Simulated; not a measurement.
{"material": "Pa-3 PdSb₂(110) on Pm-3m TbHg(110)", "family": "joints between two conductors", "design": {"substrate": "TbHg", "film": "PdSb2", "fit": 1}, "method": "One abrupt interface between two stoichiometric slabs in vacuum, at 0 K, with the film strained to the substrate. Indices are on the axes of each space group's standard setting. Each crystal was relaxed beforehand in r²SCAN+rVV10 in VASP. The learned potential PET-MAD ranked its faces and endings, and with D3 chose the arrangement, and but for magnetic metals and some other magnets set the film's thinning and inner displacements and each slab's far face, which DFT holds as they are. r²SCAN+rVV10 in our DFT code (PAW, 480 eV, dipole correction) relaxed up to 6 Å on each side of the interface, and the same atoms of each slab alone, for up to three pairs of endings. The values are those of the pair with the highest work of separation less the cost of its two cuts, which is the potential's less what the bare slabs gain in DFT.", "check_against_measurements": {"summary": "The works were compared with published values for 30 pairs. The 6 pairs of solid elements, whose values rest on estimated surface energies, were 0.27 J/m² off (root mean square), but the 24 of a metal on a carbide, nitride or boride, mostly measured as liquid drops and then raised by 28% (the median by which the solid metals' calculated surface energies exceed their liquids' measured surface tensions), were 1.3 J/m² too high on average, and their differences hardly beat predicting none (1.15 against 1.26 J/m²). The work functions of 41 faces, nearly all of elements, were 0.31 eV off, and 0.11 eV too low on average. Works between other compounds, and the distance, are unchecked. About a fifth of the library was added after this comparison: most of its magnets, ordered alloys and semimetals, every crystal of over 24 atoms, and those with Pr, Nd or a noble gas.", "properties": {"work of separation": {"bar": "missed, with an error in a change of 1.18 J/m², against a bar of 0.45 and 1.44 for predicting no change", "least_change_taken_as_resolved": "1.45 J/m²"}, "contact potential": {"bar": "missed, with an error in a change of 0.41 eV, against a bar of 0.30 and 0.82 for predicting no change", "least_change_taken_as_resolved": "0.45 eV"}}}, "known_limit": "Where our DFT code holds a lanthanide's 4f shell in the core, it uses pslibrary's PAW files with an added f projector. That projector was set by agreement with VASP, so a repeat in VASP isn't wholly independent.", "warnings": ["The 4f electrons of Tb are held in the core, as for a trivalent atom, by pslibrary's PAW files with an added f projector that was set by agreement with VASP.", "Nothing tests how far the two crystals would react in time, or whether this interface could be grown. Other faces, endings or oxygen contents can give very different values."], "caution": "Some of these results are doubtful; see the notes after them.", "substrate": {"formula": "TbHg", "space_group": "Pm-3m", "lattice_lengths_A": [3.695, 3.695, 3.695], "face": "(110)", "cells_in_the_ending": 1, "outer_planes_before_relaxing": "TbHg, TbHg at 2.6 Å", "on_the_relaxed_bare_face": "each element's outermost atom lies at a depth of 0.0 Å for Tb and 0.1 Å for Hg", "bare_work_function_eV": 3.73}, "film": {"formula": "PdSb2", "space_group": "Pa-3", "lattice_lengths_A": [6.495, 6.495, 6.495], "face": "(110)", "cells_in_the_ending": 1, "outer_planes_before_relaxing": "Pd₂Sb₂, Sb₂ at 1.1 Å, Pd₂Sb₂ at 2.3 Å", "on_the_relaxed_bare_face": "each element's outermost atom lies at a depth of 0.0 Å for Sb and 0.2 Å for Pd", "note": "The lattice lengths are the unstrained crystal's, and the bare levels the strained film's.", "bare_work_function_eV": 4.52}, "fit": "1 cell of PdSb₂(110) on 3 of TbHg(110), with [001] along [1-11], in 57.9 Å² and 66 atoms; the film is strained by −1.5% and −1.5% in the plane and +1.6% along its normal", "values": {"work_of_separation_J_per_m2": 2.46, "shortest_distance_across_A": 2.88, "contact_potential_eV": 0.79}, "standard_errors": {}, "definitions": {"work_of_separation_J_per_m2": "The energy to part the interface into two relaxed slabs, with the film still strained.", "shortest_distance_across_A": "The shortest distance between an atom of the substrate and one of the film.", "contact_potential_eV": "The film's work function less the substrate's, on the bare faces that join."}, "search": ["the learned potential PET-MAD, with D3's dispersion, relaxed 48 placings of 3 pairs of endings, and has a work of separation of 2.57 J/m² for this one", "TbHg ends, before relaxing and in one cell of its face, in TbHg, TbHg at 2.6 Å", "PdSb₂ ends, before relaxing and in one cell of its face, in Pd₂Sb₂, Sb₂ at 1.1 Å, Pd₂Sb₂ at 2.3 Å", "the potential has no spin, and was given Y in place of Tb"], "other_endings": ["in the same DFT with PdSb₂ ending in Sb, Pd₂Sb₂ at 1.2 Å, Sb₂ at 2.3 Å (the cut goes through a plane of Sb₂, and leaves it partly filled, with Sb), which ranks 0.38 J/m² behind: contact potential +0.93 eV and work of separation 2.08 J/m², with a bare work function of 4.67 eV for PdSb₂ and Sb–Hg nearest across (its joined cell's furthest atom, of Sb, moved 0.64 Å)", "in the same DFT with PdSb₂ ending in Sb₂, Pd₂Sb₂ at 1.2 Å, Sb₂ at 2.3 Å, which ranks 0.53 J/m² behind: contact potential +0.93 eV and work of separation 1.93 J/m², with a bare work function of 4.66 eV for PdSb₂ and Sb–Hg nearest across (its joined cell's furthest atom, of Tb, moved 0.83 Å)"], "bonding": "shortest distance across 2.88 Å (Pd–Tb, the film's atom first); contacts within 1.17 times their covalent radii and 0.7 Å of both atoms' shortest: Pd–Tb 10.4 per nm² at 2.88–3.57 Å, Pd–Hg 3.5 per nm² at 2.89–2.91 Å, Sb–Hg 3.5 per nm² at 2.95–3.08 Å, Sb–Tb 17.3 per nm² at 3.02–3.52 Å", "structure": {"cell_A": [[3.695, 5.225, 0.0], [-7.389, 5.225, 0.0], [0.0, 0.0, 40.32]], "symbols": "Tb Hg Tb Hg Tb Hg Tb Hg Tb Hg Tb Hg Tb Hg Tb Hg Tb Hg Tb Hg Tb Hg Tb Hg Tb Hg Tb Hg Tb Hg Sb Sb Pd Pd Sb Sb Sb Sb Pd Pd Sb Sb Sb Sb Pd Pd Sb Sb Sb Sb Pd Pd Sb Sb Sb Sb Pd Pd Sb Sb Sb Sb Pd Pd Sb Sb", "substrate_atoms": 30, "positions_from_the_learned_potential_A": [[-3.7, 5.21, 7.33], [-1.85, 7.83, 7.31], [-3.69, 7.83, 9.94], [-1.85, 5.22, 9.91], [-3.69, 5.22, 12.54], [-1.85, 7.84, 12.54], [-3.6, 7.83, 15.07], [-1.82, 5.2, 15.2], [-3.96, 6.3, 19.28], [-1.84, 7.75, 17.47], [-3.7, 10.44, 7.33], [-5.55, 7.83, 7.31], [0.0, 2.6, 9.94], [-5.54, 5.22, 9.91], [0.0, 0.0, 12.54], [1.85, 2.61, 12.54], [-0.02, 2.57, 15.04], [-5.41, 5.21, 15.38], [-0.2, 0.25, 17.82], [1.88, 2.8, 17.31], [-0.0, 5.21, 7.33], [-1.85, 2.6, 7.31], [0.0, 7.83, 9.94], [1.84, 5.22, 9.91], [-0.0, 5.22, 12.54], [-1.85, 2.61, 12.54], [-3.56, 2.6, 15.23], [1.81, 5.2, 15.19], [-0.27, 4.93, 18.07], [-2.54, 2.75, 18.15], [1.04, 3.78, 33.01], [-6.67, 5.97, 32.88], [-4.69, 4.99, 31.49], [-0.81, 2.37, 31.54], [-4.19, 7.6, 31.56], [-1.2, 7.6, 31.75], [-2.29, 4.32, 30.58], [1.35, 5.59, 30.7], [-4.7, 8.89, 29.25], [-0.95, 6.31, 29.36], [-6.07, 4.93, 29.27], [0.38, 2.38, 29.21], [-3.25, 6.92, 28.14], [-3.26, 3.06, 28.21], [-0.99, 2.39, 26.96], [-4.69, 5.0, 26.96], [-0.56, 5.02, 26.96], [2.27, 4.98, 26.97], [-6.07, 6.96, 25.8], [-2.38, 8.26, 25.79], [-0.97, 6.27, 24.7], [-4.7, 8.95, 24.62], [-2.32, 2.37, 24.63], [-3.33, 5.0, 24.59], [0.43, 4.44, 23.38], [-7.0, 5.7, 23.4], [-4.65, 5.0, 22.23], [-0.99, 2.48, 22.3], [-4.35, 7.64, 22.3], [-1.5, 7.64, 22.53], [-2.2, 4.41, 20.82], [1.26, 5.88, 20.97], [2.5, 3.74, 19.98], [-1.06, 6.81, 20.07], [-2.26, 9.29, 19.97], [0.24, 2.41, 19.89]], "relaxed_positions_A": [[-3.7, 5.21, 7.33], [-1.85, 7.83, 7.31], [-3.69, 7.83, 9.94], [-1.85, 5.22, 9.91], [-3.69, 5.22, 12.54], [-1.85, 7.84, 12.54], [-3.59, 7.83, 15.05], [-1.76, 5.23, 15.18], [-3.97, 6.28, 19.28], [-1.84, 7.78, 17.44], [-3.7, 10.44, 7.33], [-5.55, 7.83, 7.31], [0.0, 2.6, 9.94], [-5.54, 5.22, 9.91], [0.0, 0.0, 12.54], [1.85, 2.61, 12.54], [-0.02, 2.56, 15.04], [-5.41, 5.21, 15.38], [-0.15, 0.22, 17.78], [1.92, 2.77, 17.3], [-0.0, 5.21, 7.33], [-1.85, 2.6, 7.31], [0.0, 7.83, 9.94], [1.84, 5.22, 9.91], [0.0, 5.22, 12.54], [-1.85, 2.61, 12.54], [-3.53, 2.67, 15.22], [1.8, 5.16, 15.18], [-0.21, 4.94, 18.02], [-2.52, 2.77, 18.09], [1.01, 3.78, 33.01], [-6.69, 5.97, 32.87], [-4.71, 4.99, 31.48], [-0.83, 2.37, 31.53], [-4.22, 7.6, 31.55], [-1.23, 7.6, 31.74], [-2.31, 4.32, 30.57], [1.32, 5.59, 30.69], [-4.72, 8.89, 29.25], [-0.97, 6.31, 29.35], [-6.09, 4.93, 29.27], [0.36, 2.38, 29.2], [-3.28, 6.92, 28.13], [-3.28, 3.06, 28.2], [-1.01, 2.39, 26.96], [-4.71, 5.0, 26.96], [-0.58, 5.02, 26.96], [2.25, 4.98, 26.96], [-6.09, 6.96, 25.79], [-2.4, 8.26, 25.79], [-0.98, 6.28, 24.67], [-4.72, 8.95, 24.61], [-2.33, 2.39, 24.64], [-3.35, 5.01, 24.58], [0.43, 4.46, 23.35], [-7.02, 5.69, 23.4], [-4.67, 4.96, 22.22], [-0.99, 2.47, 22.31], [-4.36, 7.61, 22.29], [-1.54, 7.61, 22.5], [-2.19, 4.4, 20.84], [1.29, 5.89, 20.92], [2.51, 3.72, 19.98], [-1.05, 6.8, 20.04], [-2.26, 9.27, 19.95], [0.23, 2.42, 19.85]], "largest_force_eV_per_A": 0.013}, "notes_on_the_results": {"warnings": ["The joined cell has rearranged, moving an atom of Tb in TbHg by 1.9 Å, and another search could end elsewhere.", "The crystals have begun to react or mix, and the values include that. These atoms have lost at least half of their shortest bonds to their own crystal, and are bonded to the other: 1 Tb of TbHg (from Hg to Pd)."]}, "run_times": ["structure search with the learned potential PET-MAD and D3 (66 atoms): 217 s on 16 vCPUs (AMD EPYC).", "r²SCAN+rVV10 relaxation of a slab in our DFT code, 7 runs (30 to 66 atoms): 42 to 314 s each on 16 vCPUs (AMD EPYC, Intel Xeon).", "r²SCAN+rVV10 single point of a slab in our DFT code, 7 runs (30 to 66 atoms): 27 to 292 s each on 16 vCPUs (AMD EPYC, Intel Xeon)."]}